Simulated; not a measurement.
{"series": "A free film of polar orthorhombic (Pca2₁) ZrO2 with (011) faces, 6 layers of cations thick, at its crystal's own lattice", "what_changes": "what cancels the polarisation's bound charge", "about": "These values are gathered from the members' own records, and the series may have further members that aren't given here. A pair of members is compared in the methods that have both. The methods disagree on it if two put it in opposite orders, each by more than any stated margin, and it's otherwise too close to tell if one is within that margin. Signs are counted likewise. A percentage is null where the mean size is within the margin. Agreement between methods doesn't show that they're right.", "quantities": [{"quantity": "the film's gap, in eV", "methods_and_checks": [{"for": ["nothing"], "about": "Single points, in VASP unless another code is named, on r²SCAN+rVV10 structures that the learned potential PET-MAD searched, at 0 K with static nuclei. One-shot HSE06 is HSE06's energy and levels on r²SCAN+rVV10's orbitals, without self-consistency. The crystals' ionisation energies in HSE06, one-shot or self-consistent, against 9 from photoemission on oxides and GaN: 7% off on average (our mark is 10%), and 3 are too large in size; the changes between them are 71% off (mark 50%), and 24 of 27 go the right way. This missed our marks. A search with twice the effort, from another seed, found a lower form, by over 0.02 J/m², in 0 of 40 bare films that keep their phase. The largest gain was 0.00 J/m², or 0% of their mean surface energy. The records give the forms so found, but a film with no such start may have missed as much. One-shot gaps are wider than self-consistent ones by 10% in TiO2, 32% in CeO2, and within 5% of them in our other compounds that had both."}, {"for": ["1 × (F⁻ added on the polarisation's positive face and O replaced by F on its negative one)"], "about": "Single points, in VASP unless another code is named, on r²SCAN+rVV10 structures that the learned potential PET-MAD searched, at 0 K with static nuclei. One-shot HSE06 is HSE06's energy and levels on r²SCAN+rVV10's orbitals, without self-consistency. The crystals' ionisation energies in HSE06, one-shot or self-consistent, against 9 from photoemission on oxides and GaN: 7% off on average (our mark is 10%), and 3 are too large in size; the changes between them are 71% off (mark 50%), and 24 of 27 go the right way. This missed our marks. A search with twice the effort, from another seed, found a lower form, by over 0.02 J/m², in 3 of 34 films with an ending or moved ions that keep their phase. The largest gain was 0.09 J/m², or 8% of their mean surface energy. The records give the forms so found, but a film with no such start may have missed as much. One-shot gaps are wider than self-consistent ones by 10% in TiO2, 32% in CeO2, and within 5% of them in our other compounds that had both."}, {"for": ["1 × (OH⁻ added on the polarisation's positive face and H⁺ added on its negative one)"], "about": "Single points, in VASP unless another code is named, on r²SCAN+rVV10 structures that the learned potential PET-MAD searched, at 0 K with static nuclei. One-shot HSE06 is HSE06's energy and levels on r²SCAN+rVV10's orbitals, without self-consistency. The crystals' ionisation energies in HSE06, one-shot or self-consistent, against 9 from photoemission on oxides and GaN: 7% off on average (our mark is 10%), and 3 are too large in size; the changes between them are 71% off (mark 50%), and 24 of 27 go the right way. This missed our marks. A search with twice the effort, from another seed, found a lower form, by over 0.02 J/m², in 3 of 34 films with an ending or moved ions that keep their phase. The largest gain was 0.09 J/m², or 8% of their mean surface energy. The records give the forms so found, but a film with no such start may have missed as much. With hydrogen on the faces, the levels depend on which of several nearly tied arrangements is lowest. In 33 of our first 94 watered films with several forms, those within 0.1 eV of each other differed by over 0.5 eV in the vacuum's step, and by up to 1.9 eV, or 30% of an ionisation energy. One-shot gaps are wider than self-consistent ones by 10% in TiO2, 32% in CeO2, and within 5% of them in our other compounds that had both."}], "members": [{"member": "nothing", "note": "A film that we count as having left this phase is 0.50 J/m² lower in r²SCAN+rVV10. Its faces have over 11 μC/cm² of uncancelled charge. Any faces with which it leaves its phase are passed over, so its faces needn't be those that it has at other thicknesses.", "r²SCAN+rVV10": 3.46, "one-shot HSE06": 4.66, "HSE06": 4.4}, {"member": "1 × (F⁻ added on the polarisation's positive face and O replaced by F on its negative one)", "note": "The bare film that its change counts from is only metastable, 0.50 J/m² over one that has left the phase, in r²SCAN+rVV10.", "r²SCAN+rVV10": 3.98, "one-shot HSE06": 5.18, "HSE06": 5.01}, {"member": "1 × (OH⁻ added on the polarisation's positive face and H⁺ added on its negative one)", "note": "The bare film that its change counts from is only metastable, 0.50 J/m² over one that has left the phase, in r²SCAN+rVV10.", "r²SCAN+rVV10": 3.89, "one-shot HSE06": 5.08, "HSE06": 4.9}], "agreement": {"margin": 0.05, "all methods": {"on_each_member's_sign": {"agree": 3, "disagree": 0}, "on_each_pair's_order": {"agree": 3, "disagree": 0}}, "one-shot HSE06 against r²SCAN+rVV10": {"on_each_member's_sign": {"agree": 3, "disagree": 0}, "on_each_pair's_order": {"agree": 3, "disagree": 0}, "mean_difference": 1.2, "mean_absolute_difference_as_percent_of_the_mean_size": 31.7, "mean_absolute_difference_in_changes_between_members_as_percent_of_their_mean_size": 1.9}, "HSE06 against r²SCAN+rVV10": {"on_each_member's_sign": {"agree": 3, "disagree": 0}, "on_each_pair's_order": {"agree": 3, "disagree": 0}, "mean_difference": 0.993, "mean_absolute_difference_as_percent_of_the_mean_size": 26.3, "mean_absolute_difference_in_changes_between_members_as_percent_of_their_mean_size": 17.3}}}, {"quantity": "the crystal's ionisation energy through the film's faces, as their mean, in eV", "methods_and_checks": [{"for": ["nothing"], "about": "Single points, in VASP unless another code is named, on r²SCAN+rVV10 structures that the learned potential PET-MAD searched, at 0 K with static nuclei. One-shot HSE06 is HSE06's energy and levels on r²SCAN+rVV10's orbitals, without self-consistency. The crystals' ionisation energies in HSE06, one-shot or self-consistent, against 9 from photoemission on oxides and GaN: 7% off on average (our mark is 10%), and 3 are too large in size; the changes between them are 71% off (mark 50%), and 24 of 27 go the right way. This missed our marks. A search with twice the effort, from another seed, found a lower form, by over 0.02 J/m², in 0 of 40 bare films that keep their phase. The largest gain was 0.00 J/m², or 0% of their mean surface energy. The records give the forms so found, but a film with no such start may have missed as much. One-shot gaps are wider than self-consistent ones by 10% in TiO2, 32% in CeO2, and within 5% of them in our other compounds that had both."}, {"for": ["1 × (F⁻ added on the polarisation's positive face and O replaced by F on its negative one)"], "about": "Single points, in VASP unless another code is named, on r²SCAN+rVV10 structures that the learned potential PET-MAD searched, at 0 K with static nuclei. One-shot HSE06 is HSE06's energy and levels on r²SCAN+rVV10's orbitals, without self-consistency. The crystals' ionisation energies in HSE06, one-shot or self-consistent, against 9 from photoemission on oxides and GaN: 7% off on average (our mark is 10%), and 3 are too large in size; the changes between them are 71% off (mark 50%), and 24 of 27 go the right way. This missed our marks. A search with twice the effort, from another seed, found a lower form, by over 0.02 J/m², in 3 of 34 films with an ending or moved ions that keep their phase. The largest gain was 0.09 J/m², or 8% of their mean surface energy. The records give the forms so found, but a film with no such start may have missed as much. One-shot gaps are wider than self-consistent ones by 10% in TiO2, 32% in CeO2, and within 5% of them in our other compounds that had both."}, {"for": ["1 × (OH⁻ added on the polarisation's positive face and H⁺ added on its negative one)"], "about": "Single points, in VASP unless another code is named, on r²SCAN+rVV10 structures that the learned potential PET-MAD searched, at 0 K with static nuclei. One-shot HSE06 is HSE06's energy and levels on r²SCAN+rVV10's orbitals, without self-consistency. The crystals' ionisation energies in HSE06, one-shot or self-consistent, against 9 from photoemission on oxides and GaN: 7% off on average (our mark is 10%), and 3 are too large in size; the changes between them are 71% off (mark 50%), and 24 of 27 go the right way. This missed our marks. A search with twice the effort, from another seed, found a lower form, by over 0.02 J/m², in 3 of 34 films with an ending or moved ions that keep their phase. The largest gain was 0.09 J/m², or 8% of their mean surface energy. The records give the forms so found, but a film with no such start may have missed as much. With hydrogen on the faces, the levels depend on which of several nearly tied arrangements is lowest. In 33 of our first 94 watered films with several forms, those within 0.1 eV of each other differed by over 0.5 eV in the vacuum's step, and by up to 1.9 eV, or 30% of an ionisation energy. One-shot gaps are wider than self-consistent ones by 10% in TiO2, 32% in CeO2, and within 5% of them in our other compounds that had both."}], "members": [{"member": "nothing", "note": "A film that we count as having left this phase is 0.50 J/m² lower in r²SCAN+rVV10. Its faces have over 11 μC/cm² of uncancelled charge. Any faces with which it leaves its phase are passed over, so its faces needn't be those that it has at other thicknesses."}, {"member": "1 × (F⁻ added on the polarisation's positive face and O replaced by F on its negative one)", "note": "The bare film that its change counts from is only metastable, 0.50 J/m² over one that has left the phase, in r²SCAN+rVV10.", "r²SCAN+rVV10": 7.53, "one-shot HSE06": 8.28, "HSE06": 8.3}, {"member": "1 × (OH⁻ added on the polarisation's positive face and H⁺ added on its negative one)", "note": "The bare film that its change counts from is only metastable, 0.50 J/m² over one that has left the phase, in r²SCAN+rVV10.", "r²SCAN+rVV10": 6.71, "one-shot HSE06": 7.45, "HSE06": 7.45}], "agreement": {"margin": 0.05, "all methods": {"on_each_member's_sign": {"agree": 2, "disagree": 0}, "on_each_pair's_order": {"agree": 1, "disagree": 0}}, "one-shot HSE06 against r²SCAN+rVV10": {"on_each_member's_sign": {"agree": 2, "disagree": 0}, "on_each_pair's_order": {"agree": 1, "disagree": 0}, "mean_difference": 0.745, "mean_absolute_difference_as_percent_of_the_mean_size": 10.5, "mean_absolute_difference_in_changes_between_members_as_percent_of_their_mean_size": 1.2}, "HSE06 against r²SCAN+rVV10": {"on_each_member's_sign": {"agree": 2, "disagree": 0}, "on_each_pair's_order": {"agree": 1, "disagree": 0}, "mean_difference": 0.755, "mean_absolute_difference_as_percent_of_the_mean_size": 10.6, "mean_absolute_difference_in_changes_between_members_as_percent_of_their_mean_size": 3.7}}}, {"quantity": "the mean surface stress, in N/m", "methods_and_checks": [{"for": ["nothing"], "about": "Single points, in VASP unless another code is named, on r²SCAN+rVV10 structures that the learned potential PET-MAD searched, at 0 K with static nuclei. One-shot HSE06 is HSE06's energy and levels on r²SCAN+rVV10's orbitals, without self-consistency. It hasn't been checked against measurements. A search with twice the effort, from another seed, found a lower form, by over 0.02 J/m², in 0 of 40 bare films that keep their phase. The largest gain was 0.00 J/m², or 0% of their mean surface energy. The records give the forms so found, but a film with no such start may have missed as much."}, {"for": ["1 × (F⁻ added on the polarisation's positive face and O replaced by F on its negative one)", "1 × (OH⁻ added on the polarisation's positive face and H⁺ added on its negative one)"], "about": "Single points, in VASP unless another code is named, on r²SCAN+rVV10 structures that the learned potential PET-MAD searched, at 0 K with static nuclei. One-shot HSE06 is HSE06's energy and levels on r²SCAN+rVV10's orbitals, without self-consistency. It hasn't been checked against measurements. A search with twice the effort, from another seed, found a lower form, by over 0.02 J/m², in 3 of 34 films with an ending or moved ions that keep their phase. The largest gain was 0.09 J/m², or 8% of their mean surface energy. The records give the forms so found, but a film with no such start may have missed as much."}], "members": [{"member": "nothing", "note": "A film that we count as having left this phase is 0.50 J/m² lower in r²SCAN+rVV10. Its faces have over 11 μC/cm² of uncancelled charge. Any faces with which it leaves its phase are passed over, so its faces needn't be those that it has at other thicknesses."}, {"member": "1 × (F⁻ added on the polarisation's positive face and O replaced by F on its negative one)", "note": "The bare film that its change counts from is only metastable, 0.50 J/m² over one that has left the phase, in r²SCAN+rVV10.", "r²SCAN+rVV10": 1.68}, {"member": "1 × (OH⁻ added on the polarisation's positive face and H⁺ added on its negative one)", "note": "The bare film that its change counts from is only metastable, 0.50 J/m² over one that has left the phase, in r²SCAN+rVV10.", "r²SCAN+rVV10": 1.78}]}, {"quantity": "the vacuum's level beside the polarisation's negative face, over that beside its positive one, in eV", "methods_and_checks": [{"for": ["nothing"], "about": "Single points, in VASP unless another code is named, on r²SCAN+rVV10 structures that the learned potential PET-MAD searched, at 0 K with static nuclei. One-shot HSE06 is HSE06's energy and levels on r²SCAN+rVV10's orbitals, without self-consistency. It hasn't been checked against measurements. A search with twice the effort, from another seed, found a lower form, by over 0.02 J/m², in 0 of 40 bare films that keep their phase. The largest gain was 0.00 J/m², or 0% of their mean surface energy. The records give the forms so found, but a film with no such start may have missed as much."}, {"for": ["1 × (F⁻ added on the polarisation's positive face and O replaced by F on its negative one)"], "about": "Single points, in VASP unless another code is named, on r²SCAN+rVV10 structures that the learned potential PET-MAD searched, at 0 K with static nuclei. One-shot HSE06 is HSE06's energy and levels on r²SCAN+rVV10's orbitals, without self-consistency. It hasn't been checked against measurements. A search with twice the effort, from another seed, found a lower form, by over 0.02 J/m², in 3 of 34 films with an ending or moved ions that keep their phase. The largest gain was 0.09 J/m², or 8% of their mean surface energy. The records give the forms so found, but a film with no such start may have missed as much."}, {"for": ["1 × (OH⁻ added on the polarisation's positive face and H⁺ added on its negative one)"], "about": "Single points, in VASP unless another code is named, on r²SCAN+rVV10 structures that the learned potential PET-MAD searched, at 0 K with static nuclei. One-shot HSE06 is HSE06's energy and levels on r²SCAN+rVV10's orbitals, without self-consistency. It hasn't been checked against measurements. A search with twice the effort, from another seed, found a lower form, by over 0.02 J/m², in 3 of 34 films with an ending or moved ions that keep their phase. The largest gain was 0.09 J/m², or 8% of their mean surface energy. The records give the forms so found, but a film with no such start may have missed as much. With hydrogen on the faces, the levels depend on which of several nearly tied arrangements is lowest. In 33 of our first 94 watered films with several forms, those within 0.1 eV of each other differed by over 0.5 eV in the vacuum's step, and by up to 1.9 eV, or 30% of an ionisation energy."}], "members": [{"member": "nothing", "note": "A film that we count as having left this phase is 0.50 J/m² lower in r²SCAN+rVV10. Its faces have over 11 μC/cm² of uncancelled charge. Any faces with which it leaves its phase are passed over, so its faces needn't be those that it has at other thicknesses.", "r²SCAN+rVV10": 1.06, "r²SCAN": 1.07, "PBEsol": 0.95, "LDA": 0.96}, {"member": "1 × (F⁻ added on the polarisation's positive face and O replaced by F on its negative one)", "note": "The bare film that its change counts from is only metastable, 0.50 J/m² over one that has left the phase, in r²SCAN+rVV10.", "r²SCAN+rVV10": -1.86, "r²SCAN": -1.87, "PBEsol": -1.74, "LDA": -1.73}, {"member": "1 × (OH⁻ added on the polarisation's positive face and H⁺ added on its negative one)", "note": "The bare film that its change counts from is only metastable, 0.50 J/m² over one that has left the phase, in r²SCAN+rVV10.", "r²SCAN+rVV10": -1.02, "r²SCAN": -1.03, "PBEsol": -0.89, "LDA": -0.86}], "agreement": {"margin": 0.05, "all methods": {"on_each_member's_sign": {"agree": 3, "disagree": 0}, "on_each_pair's_order": {"agree": 3, "disagree": 0}}, "r²SCAN against r²SCAN+rVV10": {"on_each_member's_sign": {"agree": 3, "disagree": 0}, "on_each_pair's_order": {"agree": 3, "disagree": 0}, "mean_difference": -0.00333, "mean_absolute_difference_as_percent_of_the_mean_size": 0.8, "mean_absolute_difference_in_changes_between_members_as_percent_of_their_mean_size": 0.7}, "PBEsol against r²SCAN+rVV10": {"on_each_member's_sign": {"agree": 3, "disagree": 0}, "on_each_pair's_order": {"agree": 3, "disagree": 0}, "mean_difference": 0.0467, "mean_absolute_difference_as_percent_of_the_mean_size": 9.1, "mean_absolute_difference_in_changes_between_members_as_percent_of_their_mean_size": 8.2}, "LDA against r²SCAN+rVV10": {"on_each_member's_sign": {"agree": 3, "disagree": 0}, "on_each_pair's_order": {"agree": 3, "disagree": 0}, "mean_difference": 0.0633, "mean_absolute_difference_as_percent_of_the_mean_size": 9.9, "mean_absolute_difference_in_changes_between_members_as_percent_of_their_mean_size": 8.9}}}, {"quantity": "the polar shift in the film's middle, as a percentage of the crystal's", "methods_and_checks": [{"for": ["nothing"], "about": "Single points, in VASP unless another code is named, on r²SCAN+rVV10 structures that the learned potential PET-MAD searched, at 0 K with static nuclei. One-shot HSE06 is HSE06's energy and levels on r²SCAN+rVV10's orbitals, without self-consistency. It hasn't been checked against measurements. A search with twice the effort, from another seed, found a lower form, by over 0.02 J/m², in 0 of 40 bare films that keep their phase. The largest gain was 0.00 J/m², or 0% of their mean surface energy. The records give the forms so found, but a film with no such start may have missed as much."}, {"for": ["1 × (F⁻ added on the polarisation's positive face and O replaced by F on its negative one)"], "about": "Single points, in VASP unless another code is named, on r²SCAN+rVV10 structures that the learned potential PET-MAD searched, at 0 K with static nuclei. One-shot HSE06 is HSE06's energy and levels on r²SCAN+rVV10's orbitals, without self-consistency. It hasn't been checked against measurements. A search with twice the effort, from another seed, found a lower form, by over 0.02 J/m², in 3 of 34 films with an ending or moved ions that keep their phase. The largest gain was 0.09 J/m², or 8% of their mean surface energy. The records give the forms so found, but a film with no such start may have missed as much."}, {"for": ["1 × (OH⁻ added on the polarisation's positive face and H⁺ added on its negative one)"], "about": "Single points, in VASP unless another code is named, on r²SCAN+rVV10 structures that the learned potential PET-MAD searched, at 0 K with static nuclei. One-shot HSE06 is HSE06's energy and levels on r²SCAN+rVV10's orbitals, without self-consistency. It hasn't been checked against measurements. A search with twice the effort, from another seed, found a lower form, by over 0.02 J/m², in 3 of 34 films with an ending or moved ions that keep their phase. The largest gain was 0.09 J/m², or 8% of their mean surface energy. The records give the forms so found, but a film with no such start may have missed as much. With hydrogen on the faces, the levels depend on which of several nearly tied arrangements is lowest. In 33 of our first 94 watered films with several forms, those within 0.1 eV of each other differed by over 0.5 eV in the vacuum's step, and by up to 1.9 eV, or 30% of an ionisation energy."}], "members": [{"member": "nothing", "note": "A film that we count as having left this phase is 0.50 J/m² lower in r²SCAN+rVV10. Its faces have over 11 μC/cm² of uncancelled charge. Any faces with which it leaves its phase are passed over, so its faces needn't be those that it has at other thicknesses.", "r²SCAN+rVV10": 73.0}, {"member": "1 × (F⁻ added on the polarisation's positive face and O replaced by F on its negative one)", "note": "The bare film that its change counts from is only metastable, 0.50 J/m² over one that has left the phase, in r²SCAN+rVV10.", "r²SCAN+rVV10": 108.0}, {"member": "1 × (OH⁻ added on the polarisation's positive face and H⁺ added on its negative one)", "note": "The bare film that its change counts from is only metastable, 0.50 J/m² over one that has left the phase, in r²SCAN+rVV10.", "r²SCAN+rVV10": 110.0}]}]}